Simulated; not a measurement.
{"formula": "SrNiRuP2", "space_group": "I-4m2", "property": "relaxed structure and formation energy", "method": {"name": "r²SCAN", "program": "dft", "known_error": "On magnetic metals in our tests, it missed measured formation enthalpies by 0.08 eV per atom and volumes by 2% on average. Its competing phases and elements may have used any of our builds. Put on one zero, their energies agreed within 0.13 meV per atom in nine of ten, but about one magnetic run in fifty ended in another state."}, "notes": ["A learned potential took the relaxation's first steps, and DFT finished it. No distortion of lower symmetry was looked for, except any that an order of spins or orbitals brings, so the crystal may be unstable against one.", "The hull is built from a list of measured and predicted phases of these elements, in the same method. Most of those were relaxed by a learned potential and then loosely by DFT, which in a few left the potential's cell as it was.", "In our tests the cohesive energies of 22 transition metals missed by 0.4 eV per atom on average, and a compound carries its elements' errors in proportion.", "The states at the Fermi level are averaged over about 0.1 eV.", "Our list of phases has no other structure of this formula, so none was compared."], "caution": "Some of these results are doubtful; see the notes after them.", "values": {"formation_energy_eV_per_atom": -0.914, "energy_above_hull_meV_per_atom": 44, "cohesive_energy_eV_per_atom": 4.82, "band_gap_eV": 0.0, "states_at_fermi_level_per_eV_per_atom": 0.56, "unenhanced_sommerfeld_coefficient_mJ_per_K2_per_mol_of_atoms": 1.31, "density_g_per_cm3": 5.8, "volume_Å3_per_atom": 17.7, "magnetic_order": "ferromagnetic", "kind_of_order_is_decided_in_this_method": false, "net_moment_μB_per_formula_unit": 0.53, "dimensions_of_bonding": 3, "is_polar": false, "nearest_neighbours_Å": {"Ni–P": 2.29, "Ru–P": 2.29, "Sr–P": 3.24}, "neighbours": {"Sr": "8 P at 3.24 Å [SrP₈ cube]", "Ni": "4 P at 2.29 Å and 4 Ru at 2.73 Å [NiP₄ tetrahedron, angles 107 to 115°]", "Ru": "4 P at 2.29 Å and 4 Ni at 2.73 Å [RuP₄ tetrahedron, angles 107 to 115°]", "P": "2 Ni at 2.29 Å, 2 Ru at 2.29 Å and 4 Sr at 3.24 Å"}, "shortest_distances_of_other_pairs_Å": {"Sr–Ni": 3.54, "Sr–Ru": 3.54, "Sr–Sr": 3.86, "Ni–Ni": 3.86, "Ru–Ru": 3.86}, "lowest_mixture_of_other_formulas": [{"formula": "SrRu2P2", "space_group": "I4/mmm", "share_of_atoms": 0.5, "formation_energy_eV_per_atom": -1.045, "structure_is_from": "the Materials Project"}, {"formula": "SrNi5P3", "space_group": "Cmcm", "share_of_atoms": 0.36, "formation_energy_eV_per_atom": -0.764, "structure_is_from": "the Materials Project"}, {"formula": "Sr3P4", "space_group": "Fdd2", "share_of_atoms": 0.14, "formation_energy_eV_per_atom": -1.147, "structure_is_from": "the Materials Project"}], "energy_above_that_mixture_meV_per_atom": 44}, "structure": {"cell": {"a": 3.858, "c": 11.897}, "sites": [["Sr", "2a", 0, 0, 0], ["Ni", "2c", 0, 0.5, 0.25], ["Ru", "2d", 0, 0.5, 0.75], ["P", "4e", 0, 0, 0.3533]], "relaxed_in": "r²SCAN", "before_relaxation": {"source": "a calculated one from the Alexandria database", "space_group": "I-4m2", "cell": {"a": 3.861, "c": 11.987}, "sites": [["Sr", "2a", 0, 0, 0], ["Ni", "2c", 0, 0.5, 0.25], ["Ru", "2d", 0, 0.5, 0.75], ["P", "4e", 0, 0, 0.3556]]}}, "notes_on_the_results": {"notes": ["Through its 8 P, Sr shares faces with 4 Sr, edges with 4 Sr, 4 Ni and 4 Ru, and corners with 8 Ni and 8 Ru. Through its 4 P, Ni shares edges with 4 Sr and 4 Ru, and corners with 8 Sr and 4 Ni (Ni–P–Ni 115°). Through its 4 P, Ru shares edges with 4 Sr and 4 Ni, and corners with 8 Sr and 4 Ru (Ru–P–Ru 115°).", "The formation energy is relative to fcc Sr (ferromagnetic in r²SCAN, unlike the real metal; the moments lower that metal by about 8 meV per Sr atom), ferromagnetic fcc Ni, hcp Ru and black P (measured enthalpies usually start from red P or else from white P, which lies higher).", "The magnetic order is undecided, since the lowest states are too close to rank with confidence. DFT often gives a metal weak moments that the real one lacks, so this one's may not be real."]}, "run_times": {"relaxation_and_ground_state": ["The learned potential PET-OMat, first guess at the structure, which DFT may not use (5 atoms): 9 s on 4 vCPUs (AMD EPYC).", "r²SCAN single point, 12 runs: from 7 s (5 atoms, 400 k-points, light settings) to 26 s (5 atoms, 972 k-points, spin-polarised) on 4 vCPUs (AMD EPYC), summing to 3.1 min.", "r²SCAN single point, 2 runs (10 atoms, 288 k-points, spin-polarised, light settings): 12 to 13 s each on 16 vCPUs (AMD EPYC).", "r²SCAN relaxation (5 atoms, 400 k-points, spin-polarised, 6 steps): 32 s on 4 vCPUs (AMD EPYC).", "r²SCAN relaxation, 2 runs (spin-polarised, 4 steps): 13 s (5 atoms, 972 k-points) and 18 s (10 atoms, 486 k-points) on 16 vCPUs (AMD EPYC).", "r²SCAN single point with band energies (5 atoms, 972 k-points, bands at 210 k-points, spin-polarised): 13 s on 16 vCPUs (AMD EPYC).", "Together these used 33 vCPU-minutes."]}}